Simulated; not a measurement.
{"material": "amorphous As₃₈Se₃₇Te₂₅", "nominal_atomic_percent": {"As": 38.0, "Se": 37.0, "Te": 25.0}, "how_its_cells_were_made": "A learned potential (a NEP) cooled 6 melts of about 100 atoms (starting temperature 1200 K) at 0.7 K/ps, under 0.3 GPa, and another, PET-MAD, annealed them. VASP, in r²SCAN+rVV10 without spin, then relaxed each glass's atoms and volume at 0 K. The melts were cooled under a load, which was chosen to bring six trial glasses near their measured densities. So fast a quench leaves more disorder than a real glass has, and the composition may really crystallise or unmix.", "cell": "Number 6 of 6. One cell's values scatter about the glass's.", "atoms_in_the_cell": {"As": 38, "Se": 37, "Te": 25}, "structure": {"method": "A learned potential's quench, last relaxed in r²SCAN+rVV10 by our DFT code.", "cubic_cell_side_angstrom": 14.625, "positions_angstrom": {"As": [[5.84, 1.56, 9.31], [13.4, 3.45, 2.55], [8.59, 14.3, 10.48], [7.33, 10.61, 12.67], [12.28, 1.66, 7.55], [11.85, 0.41, 4.02], [9.26, 12.36, 5.23], [2.61, 13.42, 12.68], [4.27, 5.55, 7.07], [7.55, 11.56, 1.88], [8.73, 4.14, 2.08], [13.06, 4.83, 9.31], [11.91, 7.76, 6.84], [1.07, 2.91, 1.83], [2.8, 10.22, 14.24], [2.88, 11.54, 7.22], [4.05, 6.15, 3.88], [5.21, 6.28, 10.81], [5.63, 1.11, 13.05], [8.05, 3.51, 5.17], [13.19, 10.22, 12.05], [3.21, 13.93, 7.83], [1.0, 5.82, 11.54], [8.73, 0.48, 3.14], [7.08, 7.64, 5.91], [5.39, 9.03, 3.08], [13.44, 13.39, 8.96], [1.7, 8.71, 12.61], [2.12, 3.32, 4.09], [3.77, 7.98, 7.31], [1.55, 2.4, 13.19], [2.73, 4.51, 10.36], [11.61, 6.38, 2.87], [5.0, 14.43, 6.19], [7.81, 7.1, 13.37], [9.81, 0.16, 5.36], [2.78, 12.59, 3.94], [13.41, 0.22, 0.67]], "Se": [[13.61, 5.67, 1.72], [8.17, 1.27, 8.73], [13.52, 6.88, 5.31], [12.3, 2.34, 0.65], [5.82, 5.1, 8.79], [8.0, 12.08, 7.21], [6.89, 13.54, 3.11], [7.39, 5.38, 3.74], [7.55, 8.31, 2.16], [8.66, 7.34, 7.71], [13.53, 0.83, 5.68], [10.06, 5.82, 1.05], [3.76, 7.65, 1.97], [13.15, 7.2, 8.88], [4.32, 3.85, 3.19], [1.72, 5.7, 4.34], [3.48, 0.25, 4.33], [7.56, 12.46, 14.22], [0.91, 12.44, 9.82], [12.13, 12.92, 10.9], [4.37, 11.37, 5.28], [6.13, 8.8, 13.78], [1.13, 12.02, 13.98], [0.63, 0.56, 2.19], [5.91, 9.16, 7.36], [2.37, 2.17, 10.9], [4.99, 2.06, 7.13], [7.58, 6.88, 11.01], [6.87, 1.87, 3.87], [5.07, 11.09, 1.9], [14.02, 1.13, 9.15], [14.09, 8.52, 13.53], [13.01, 3.94, 7.07], [10.18, 3.44, 3.99], [10.3, 6.01, 6.66], [2.49, 6.55, 13.33], [1.09, 12.27, 5.73]], "Te": [[10.98, 8.84, 11.14], [3.89, 0.04, 0.06], [10.51, 4.78, 10.14], [10.54, 12.47, 1.6], [14.59, 10.07, 9.74], [5.1, 13.61, 9.61], [10.65, 0.7, 11.78], [14.51, 0.33, 12.88], [11.29, 6.25, 12.26], [1.89, 4.75, 7.9], [11.78, 8.93, 2.08], [4.17, 11.27, 12.27], [3.57, 8.17, 9.86], [9.9, 12.42, 9.11], [0.14, 9.18, 5.12], [14.48, 9.25, 2.34], [9.88, 10.17, 13.32], [14.18, 4.07, 12.75], [8.68, 9.02, 4.36], [4.88, 3.71, 12.9], [12.49, 12.47, 3.55], [11.59, 11.35, 5.91], [8.98, 2.77, 12.72], [6.25, 5.29, 0.05], [7.63, 1.38, 0.04]]}}, "density": {"method": "The volume that VASP's r²SCAN+rVV10 gave after the learned potential's quench.", "known_error": "It was about 4% under the measured density in 32 chalcogenide glasses and films.", "g_per_cm3": 4.76}, "thermal_conductivity": {"method": "Calculated by the harmonic theory of Allen and Feldman, in r²SCAN+rVV10 without spin, by our plane-wave PAW DFT code. That relaxed the cell's atoms again at its volume, to 0.003 eV/Å, and found its force constants by perturbation theory, at 300 eV and Γ. They were interpolated to 4×4×4 wavevectors, with the long-ranged forces of the Born charges. A mode's diffusivity sums its couplings to the others by the heat flux, and we gave that sum's delta function a Gaussian's standard deviation of 0.34 meV, which is four spacings of the lower half of the modes. The modes have Bose–Einstein statistics, and the structure is frozen at every temperature. Anharmonicity, the long free paths of sound waves, any electrons' heat and a film's interfaces are left out.", "known_error": "It usually reads low, and it failed its check on changes. For about 35 chalcogenide glasses and films at room temperature, it gave a median of about 0.75 of the measured value, and 0.6 to 1.15 for eight in ten. Most bulk selenides read about 0.7, as did Ge₂Sb₂Te₅, the best-measured film, while one laboratory's films and two Te-rich glasses mostly read high. It followed the changes among bulk Ge–Ga–Se glasses, but among like tellurides it did worse than assuming none. Other temperatures are unchecked, and many such glasses soften or crystallise below 600 K.", "at_300_k_w_per_m_k": 0.127, "along_x_y_and_z_at_300_k_w_per_m_k": [0.125, 0.152, 0.105], "by_temperature_w_per_m_k": {"100 K": 0.118, "150 K": 0.123, "200 K": 0.125, "250 K": 0.127, "300 K": 0.127, "400 K": 0.128, "500 K": 0.128, "600 K": 0.128}}, "dielectric_response": {"method": "Perturbation theory in r²SCAN+rVV10 by our DFT code, on one shifted k-point, with the ions' part from the harmonic modes at Γ. One soft mode can dominate that part in a cell.", "known_error": "These weren't checked against measurements, and defect levels in a quenched cell's gap can inflate them. In 99 chalcogenide cells the electronic constant was a median 6% above that of a method in VASP, and the static one 9%. In this cell, the program warned that the k-points may be too few for this response.", "electronic_dielectric_constant": 10.1, "static_dielectric_constant": 15.0, "mean_born_charges_e": {"As": 1.44, "Se": -1.33, "Te": -0.23}}, "run_times": ["r²SCAN+rVV10 relaxation, perturbation theory with a field and Allen–Feldman sums in our DFT code (100 atoms): 1,191 s on 16 vCPUs (AMD EPYC)."]}